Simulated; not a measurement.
{"formula": "GdVO4", "space_group": "I4_1/amd", "property": "vacancy", "of": {"defect": "O vacancy", "charge": 0}, "method": {"name": "r²SCAN supercell, relaxed in a fixed cell", "program": "dft", "known_error": "In 25 pure metals the vacancy's energy was 0.3 eV from the measured one on average and up to 1.1 eV off, and O's in twelve oxides 0.8 eV and up to 1.9; no alloy or metallic compound was checked, and of magnetic compounds only two oxides, whose O vacancies were 0.3 and 0.9 eV too high."}, "notes": ["It is in an antiferromagnetic supercell of 72 atoms that repeats every 10.2 Å.", "In the compound the chemical potential of O is at most its element's, and wherever it is lower, the vacancy costs less by as much.", "Only the neutral defect was calculated, though in a crystal with a gap a charged one may cost less.", "The remaining notes are on the crystal's structure and ground state.", "In a wide-gap oxide of Ti, V, Nb, Ta, Mo or W, the gap in r²SCAN is typically 0 to 15% below the measured edge of absorption, by our tests.", "r²SCAN can choose the wrong magnetic order, or give one to a crystal that really has none."], "values": {"formation_energy_with_its_atom_put_in_its_element_eV": 5.68, "the_same_with_no_atom_moved_eV": 5.94, "element_as": "O₂ molecules", "change_of_net_moment_muB": 0.0}, "structure": {"origin_choice": 2, "cell": {"a": 7.215, "c": 6.34}, "sites": [["Gd", "4a", 0, 0.75, 0.125], ["V", "4b", 0, 0.25, 0.375], ["O", "16h", 0, 0.0677, 0.2032]], "relaxed_in": "r²SCAN", "starting_structure": "a measured one from the Crystallography Open Database"}, "ground_state": {"method": "r²SCAN", "program": "dft", "energy_above_hull_meV_per_atom": 0, "magnetic_order": "antiferromagnetic"}, "notes_on_the_results": {"notes": ["Relaxing moves the nearest atom, V, by 0.15 Å outwards.", "The crystal's gap in r²SCAN is 3.38 eV, and the vacancy leaves 2.0 electrons in it, about 2.9 eV above the valence band.", "A learned potential (PET-OMat) gave DFT its first guess, and found no other low minimum by pushing the atoms around this vacancy."]}, "run_times": {"this_property": ["The learned potential PET-OMat, relaxations of a supercell with a vacancy (71 atoms, 1 defect position): 1.8 min on 16 vCPUs (AMD EPYC).", "r²SCAN relaxation in a fixed cell, 2 runs (9 k-points, spin-polarised): 9.3 min (72 atoms, 4 steps) and 31 min (71 atoms, 9 steps) on 16 vCPUs.", "r²SCAN single point, 2 runs (12 atoms, spin-polarised): 30 s (96 k-points) and 31 s (54 k-points) on 4 vCPUs (AMD EPYC).", "r²SCAN single point (71 atoms, 9 k-points, spin-polarised): 3.9 min on 16 vCPUs (AMD EPYC).", "r²SCAN single point (71 atoms, 16 k-points, spin-polarised): 25 min on 32 vCPUs (Intel Xeon).", "Together these used 25 vCPU-hours.", "Its runs, timed or not, include those on the perfect crystal, but not any shared ones behind its element's energy."]}}